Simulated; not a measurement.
{"formula": "Sr3LaTa3O12", "space_group": "R3m", "property": "spin–orbit splittings at the band edges", "method": {"name": "r²SCAN with spin–orbit coupling", "program": "dft", "known_error": "In our tests on 11 semiconductors with no atom heavier than tellurium, r²SCAN's split-off energies were typically 5% under the measured ones (in Carrier and Wei, arXiv:cond-mat/0403409), while its gaps are usually too narrow, and its spin splittings have had only one test against measurement (Sakano et al., arXiv:1205.3005)."}, "notes": ["The bands, and so the gap, were made self-consistent with spin–orbit coupling, with no atom moved.", "The remaining notes are on the crystal's structure and ground state.", "In a wide-gap oxide of Ti, V, Nb, Ta, Mo or W, the gap in r²SCAN is typically 0 to 15% below the measured edge of absorption, by our tests.", "With spin–orbit coupling a gap in r²SCAN is usually too narrow, so it needn't be nearer the real one than the gap without."], "caution": "Some of these results are doubtful; see the notes after them.", "structure": {"cell": {"a": 5.638, "c": 27.169}, "sites": [["Sr", "3a", 0, 0, 0], ["Sr", "3a", 0, 0, 0.1495], ["Sr", "3a", 0, 0, 0.5722], ["La", "3a", 0, 0, 0.4277], ["Ta", "3a", 0, 0, 0.2852], ["Ta", "3a", 0, 0, 0.7091], ["Ta", "3a", 0, 0, 0.8616], ["O", "9b", 0.1628, 0.8372, 0.4951], ["O", "9b", 0.1663, 0.8337, 0.9103], ["O", "9b", 0.1666, 0.8334, 0.3261], ["O", "9b", 0.1693, 0.8307, 0.7418]], "relaxed_in": "r²SCAN", "starting_structure": "a calculated one from the Materials Project"}, "values": {"r²SCAN_gap_without_the_coupling_eV": 3.83, "r²SCAN_gap_with_the_coupling_eV": 3.71, "valence_top_at": "Γ", "conduction_bottom_at": "Γ", "valence_spin_splitting_meV": 0, "valence_spin_splitting_coefficient_α_eV_Å": "under 0.05", "conduction_spin_splitting_meV": 0, "conduction_spin_splitting_coefficient_α_eV_Å": 0.09}, "ground_state": {"method": "r²SCAN", "program": "dft", "energy_above_hull_meV_per_atom": 33, "magnetic_order": "none"}, "notes_on_the_results": {"notes": ["Without the coupling, the conduction edge at Γ has three levels within 16 meV. With it, the second pair of levels there lies 61 meV higher than the first, and the third 352 meV higher. The closest fit to one threefold level has a split-off energy of 321 meV, with the reverse of the coupling's sign in p orbitals. That doesn't count as a value, since they may be unrelated f levels of La.", "Without the coupling, the valence edge isn't a threefold level that lies clear of the other bands, so it gets no split-off energy.", "Spins at the valence edge: the band's two branches lie within 1 meV of each other. Near Γ they have no splitting that is linear in k, or one with a coefficient under 0.05 eV Å. The fit gives about 0.006, which is too small to be resolved here.", "Spins at the conduction edge: the band's two branches lie within 1 meV of each other. Near Γ they part by 2αk, with a linear coefficient α of 0.09 eV Å across [0 0 1] and next to nothing along it. The spins circle round the point at right angles to k, in Rashba's pattern. Their component along any one axis makes up at most 50% of their squared length, with each direction of k weighted by its splitting squared. Rashba's pattern makes up 100% of the spins' squared length, with the same weights."]}, "run_times": {"this_property": ["r²SCAN+SOC single point with band energies (19 atoms, 32 k-points, with a search for the band edges over many further k-points): 49 s on 16 vCPUs (AMD EPYC)."]}}